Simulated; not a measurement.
{"formula": "KGaTe3", "space_group": "P1", "property": "orbital make-up of the electronic states", "method": {"name": "r²SCAN+rVV10, with Löwdin's projections of the states", "program": "our DFT code", "known_error": "In our tests on 61 crystals, our DFT code and VASP agreed within 0.05 eV on a centre and 1 point on a share nine times in ten, but another choice of orbitals often changes a share by 10 to 60% of itself, and typically moves a centre by 0.1 eV, or by 0.3 for an early metal's d and 0.7 for a metal's p."}, "notes": ["Our DFT code projects the states on free atoms' orbitals, made orthogonal by Löwdin's method, and our own script averages over energy, so counts and shares are approximate.", "A shell's centre is the mean energy of the middle 80% of its filled states, over all its element's atoms, and its marks are the means around their 10% and 90% points. Its count includes its share of the bonds, so a formally empty shell has one too.", "Energies are from the valence-band top, and states are counted down to −17 eV. A shell may have gaps between its marks, so its centre is a mean and needn't be a level. Weight in a distant band can pull a mark far out, and the centre too.", "The shares of the highest filled and the lowest empty state are means over any states that are degenerate with them. Those within 0.3 eV can differ, since a flatter band nearby can outweigh that state.", "The rest of the states lies in shells that aren't named, such as most elements' outer s, or in no orbital, as between the atoms. Most metals' empty p shells aren't projected on, so their neighbours' counts and shares take in part of that weight.", "These states are calculated without spin–orbit coupling, which would split Te 5p.", "The remaining notes are on the crystal's structure and ground state.", "The gap in r²SCAN+rVV10 is typically 20 to 30% too narrow, by our tests."], "structure": {"cell": {"a": 7.352, "b": 7.879, "c": 7.809, "alpha": 60.1, "beta": 75.02, "gamma": 86.83}, "sites": [["K", "1a", 0, 0, 0], ["K", "1a", 0.3565, 0.6208, 0.7067], ["Ga", "1a", 0.3511, 0.2445, 0.3665], ["Ga", "1a", 0.8267, 0.2677, 0.4543], ["Te", "1a", 0.0658, 1.0082, 0.4591], ["Te", "1a", 0.2819, 0.6125, 0.2565], ["Te", "1a", 0.4936, 0.0895, 0.6822], ["Te", "1a", 0.609, 0.2741, 0.0442], ["Te", "1a", 0.8433, 0.5176, 0.0696], ["Te", "1a", 0.9486, 0.4897, 0.5703]], "relaxed_in": "r²SCAN+rVV10", "starting_structure": "a calculated one from the Alexandria database"}, "values": {"filled_shells": {"K 3p": {"electrons_per_atom": 6.0, "centre_eV": -14.16, "lower_mark_eV": -14.2, "upper_mark_eV": -14.1}, "Ga 4s": {"electrons_per_atom": 1.1, "centre_eV": -6.72, "lower_mark_eV": -11.6, "upper_mark_eV": -3.9}, "Ga 4p": {"electrons_per_atom": 1.9, "centre_eV": null, "lower_mark_eV": null, "upper_mark_eV": -1.3}, "Te 5s": {"electrons_per_atom": 1.8, "centre_eV": -10.57, "lower_mark_eV": -12.2, "upper_mark_eV": -6.7}, "Te 5p": {"electrons_per_atom": 4.4, "centre_eV": -1.98, "lower_mark_eV": -4.7, "upper_mark_eV": -0.4}}, "shares_within_0.3_eV_of_the_valence_band_top_percent": {"Te 5p": 94, "Ga 4p": 2, "Te 5s": 1, "the rest": 3}, "shares_within_0.3_eV_of_the_conduction_band_bottom_percent": {"Te 5p": 77, "Ga 4s": 8, "Ga 4p": 4, "Te 5s": 4, "the rest": 8}, "shares_of_the_highest_filled_state_percent": {"Te 5p": 93, "Ga 4p": 2, "Te 5s": 1, "the rest": 3}, "shares_of_the_lowest_empty_state_percent": {"Te 5p": 76, "Ga 4s": 9, "Te 5s": 3, "Ga 4p": 3, "the rest": 9}}, "ground_state": {"method": "r²SCAN+rVV10", "program": "our DFT code", "energy_above_hull_meV_per_atom": 48, "magnetic_order": "none"}, "notes_on_the_results": {"notes": ["Part of Ga 4p lies far down, among the s bands, which pull its lower mark down to −11.2 eV, and can pull its centre too, which comes out at −4.59 eV, so neither is given as a value.", "The highest energy at which K 3p holds most of the states is −14.07 eV, and the next band begins 1.50 eV above that."]}, "run_times": {"this_property": ["Our DFT code, r²SCAN+rVV10 single point with density of states (10 atoms, 4×4×4 k-mesh, 576-point k-mesh for the density of states): 2.2 min on 16 vCPUs (Intel Xeon)."]}}